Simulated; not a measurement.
{"formula": "Ba3AgUS6", "space_group": "R-3c", "property": "refractive index and optical absorption", "method": {"name": "r²SCAN+rVV10 by independent particles, moved to HSE06's gap, without excitons, local fields, phonons or spin–orbit coupling", "program": "dft", "known_error": "We have no test on magnets, and in our tests on 54 other crystals with direct gaps over 1.2 eV, it missed the refractive index measured below the gap by 3% on average."}, "notes": ["Spin–orbit coupling, which is left out, splits a partly filled f shell, and may change the gap and this spectrum markedly.", "The onsets share the error of HSE06's gap. We have no test on such magnets, and in our tests on four magnetic dioxides of actinides HSE06 missed the measured gap by 0.3 eV on average.", "The remaining notes are on the crystal's structure and ground state.", "A partly filled 5f shell has several states in r²SCAN, and a calculation can end in one that is up to 0.1 eV per atom above the lowest, with another gap and another ranking of the magnetic orders.", "The ground state's moments on uranium are the spins alone, without the orbital moments that spin–orbit coupling brings. The real moments on uranium, and their order, may be quite different, or they may vanish.", "r²SCAN puts the filled 5f levels of uranium too high and the empty ones too low, so the real gap may be much wider than r²SCAN's.", "With spin–orbit coupling a gap in r²SCAN+rVV10 is usually too narrow, so it needn't be nearer the real one than the gap without.", "r²SCAN+rVV10 can choose the wrong magnetic order, or give one to a crystal that really has none."], "caution": "Some of these results are doubtful; see the notes after them.", "structure": {"cell": {"a": 12.209, "c": 13.889}, "sites": [["Ag", "6a", 0, 0, 0.25], ["Ba", "18e", 0.374, 0, 0.25], ["U", "6b", 0, 0, 0], ["S", "36f", 0.0263, 0.1848, 0.3895]], "relaxed_in": "r²SCAN+rVV10", "starting_structure": "a calculated one from the Materials Project"}, "values": {"refractive_index_at_long_wavelengths": 2.37, "electronic_permittivity": 5.6, "refractive_index_at_589_nm": 2.54, "refractive_index_at_589_nm_by_polarisation": {"across c": 2.51, "along c": 2.6}, "birefringence_at_long_wavelengths": 0.052, "birefringence_at_589_nm": 0.089, "abbe_number": null, "onset_of_direct_absorption_at_1_per_μm_eV": 2.62, "onset_above_band_gap_eV": 0.26, "onset_of_direct_absorption_at_10_per_μm_eV": 2.97, "direct_absorption_at_589_nm_per_μm": 0, "efficiency_of_an_ideal_solar_cell_0.5_μm_thick_by_direct_absorption_percent": 9.3}, "ground_state": {"method": "r²SCAN+rVV10", "program": "dft", "energy_above_hull_meV_per_atom": 0, "magnetic_order": "antiferromagnetic"}, "notes_on_the_results": {"notes": ["Every transition is moved up by 0.95 eV, which makes the least direct gap 2.37 eV, as in HSE06. That is also its band gap, to within 0.02 eV.", "The transition across r²SCAN+rVV10's least direct gap is forbidden or nearly so: its Kane energy 2|p|²/m is under 0.01 eV. The first transition at that point whose mean Kane energy is 1 eV or more lies 2.22 eV higher.", "Some polarisation reaches 1 per μm at 2.56 eV, and at 2.81 eV all of them do, a spread of 0.25 eV. By axis, it is first reached at 2.80 eV across c and 2.56 eV along c.", "Up to 9 eV, the mean ε₂, smoothed, has peaks of 3.5 at 3.8 eV and 6.9 at 7.6 eV.", "The mean index rises by 0.2226 from 656 to 486 nm, for an Abbe number of 6.9, which doesn't count, since the crystal absorbs at or near those wavelengths.", "Sunlight (AM1.5G) offers 8.1 mA/cm² above the band gap of 2.36 eV, of which a film 500 nm thick on a mirror, with no reflection at its front, absorbs 5.0. With only the radiative loss of a perfect absorber with that gap, a film's efficiency would be 9.3%.", "In a magnet one shift for all transitions is crude, and those within an ion's own shell, which colour many such crystals, are missing. With uranium, spin–orbit coupling could lower the edge by anything from almost nothing to about 1.2 eV, depending on which states form it. If p, d or f levels of uranium form a band edge, spin–orbit coupling mixes them, which can brighten a weak or forbidden transition, though not one that parity forbids, and can shrink the spread between polarisations. r²SCAN+rVV10 misplaces the f levels of uranium, so the transitions from or to them are unreliable.", "The order of its spins splits polarisations that the given structure makes alike, so the spread of the onsets is unsure, and the birefringence may owe something to that order.", "The remaining notes are on the crystal's structure and ground state.", "The ground state's band edges weren't searched for again with spin–orbit coupling, so its gap with that may be too wide."]}, "run_times": {"this_property": ["HSE06 single point with band energies, 2 runs (44 atoms, 4 k-points, bands at 6 k-points, spin-polarised): 26 min each on 32 vCPUs (AMD EPYC).", "PBEsol+U single point, 2 runs (44 atoms, 4 k-points, spin-polarised): 82 s to 2.0 min each on 4 vCPUs (AMD EPYC).", "PBEsol+U search for the lowest filling of the orbitals (44 atoms, 4 k-points, spin-polarised, light settings): 1.8 min on 4 vCPUs (AMD EPYC).", "r²SCAN+rVV10 single point with independent-particle optics (44 atoms, 40 k-points, 320 empty bands, spin-polarised): 71 min on 32 vCPUs (AMD EPYC).", "r²SCAN+rVV10 single point with independent-particle optics (44 atoms, 40 k-points, 1 k-point for the optics, 175 empty bands, spin-polarised): 3.8 min on 16 vCPUs (AMD EPYC).", "Together these used 67 vCPU-hours."]}}